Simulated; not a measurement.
{"formula": "LuPtBi", "space_group": "F-43m", "property": "sound speeds, the Debye temperature, and rough estimates of the thermal conductivity", "method": {"name": "Christoffel's equation for sound, starting from the crystal as relaxed in r²SCAN+D4", "program": "dft", "run_in": "r²SCAN+D4", "by_quantity": ["Debye temperature, longitudinal speed of sound, transverse speed of sound: r²SCAN+D4, from the elastic constants"], "in_general": "The elastic constants, from strained cells in the ground state's own method, give the speeds and the Debye temperature. Cahill's model gives the conductivity of a glass, and Slack's formula a rough one for the crystal, with no scattering calculated and the anharmonicity guessed from Poisson's ratio. In our test on 51 measured crystals, with r²SCAN's elastic constants, Slack's was typically off by a factor of 2.6, either way. The ground state's own program gives the stresses. Our own scripts fit the elastic constants to them, and apply the published formulas."}, "values": {"longitudinal_sound_speed_of_a_polycrystal_in_km/s": 3.57, "shear_sound_speed_of_a_polycrystal_in_km/s": 1.89, "Debye_mean_of_the_sound_speeds_in_km/s": 2.12, "highest_sound_speed_in_any_direction_in_km/s": 3.6, "lowest_sound_speed_in_any_direction_in_km/s": 1.83, "acoustic_impedance_of_a_polycrystal_in_MRayl": 47.7, "Debye_temperature_from_the_elastic_constants_in_K": 218, "least_lattice_thermal_conductivity_at_300_K_by_Cahill's_model_in_W/(m_K)": 0.47, "lattice_thermal_conductivity_at_300_K_by_Slack's_formula_in_W/(m_K)": null}, "structure": {"cell": {"a": 6.602}, "sites": [["Lu", "4a", 0, 0, 0], ["Pt", "4c", 0.25, 0.25, 0.25], ["Bi", "4b", 0.5, 0.5, 0.5]], "relaxed_in": "r²SCAN+D4", "starting_structure": "a calculated one from the Materials Project"}, "notes_on_the_results": {"notes": ["Sound, from the elastic constants by the DFT code's r²SCAN+D4: in a polycrystal 3.57 km/s lengthwise and 1.89 in shear, from a bulk modulus of 106 GPa, a shear modulus of 47.9 GPa and a density of 13.37 g/cm³. Its acoustic impedance is 47.7 MRayl.", "The three waves' speeds in km/s are 3.52, 1.94 and 1.94 along a. Over all directions they range from 1.83 to 3.60.", "Debye temperature: 218 K, from a mean speed of 2.12 km/s, which is over the single crystal's directions and weights the slowest waves most.", "Cahill's model gives 0.47 W/(m K) at 300 K for the conductivity that its lattice would have as a glass, which is roughly the least that it could have.", "In r²SCAN+D4 it is a metal, whose electrons carry and scatter heat, so Slack's estimate is left out.", "A scan of these strained cells with the program dftd4 found no sharp step in D4."]}, "run_times": {"this_calculation": ["r²SCAN+D4 relaxation in a fixed cell for the elastic constants, 2 runs (3 atoms, 16×16×16 k-mesh, 5 steps): 69 to 75 s each on 16 vCPUs (AMD EPYC).", "r²SCAN+D4 relaxation in a fixed cell for the elastic constants (3 atoms, 16×16×16 k-mesh, 1 step): 20 s on 4 vCPUs (AMD EPYC).", "dftd4, D4 dispersion coefficients under strain (3 atoms): 1 s on 4 vCPUs (AMD EPYC).", "Together these used 40 vCPU-minutes."]}}